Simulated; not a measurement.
{"formula": "Rb2Mo(O2)4", "space_group": "P2_1/c", "property": "spin–orbit splittings at the band edges", "method": {"name": "r²SCAN with spin–orbit coupling", "program": "dft", "known_error": "In our tests on 11 semiconductors with no atom heavier than tellurium, r²SCAN's split-off energies were typically 5% under the measured ones (in Carrier and Wei, arXiv:cond-mat/0403409), while its gaps are usually too narrow, and its spin splittings have had only one test against measurement (Sakano et al., arXiv:1205.3005)."}, "notes": ["The bands, and so the gap, were made self-consistent with spin–orbit coupling, with no atom moved.", "The crystal has an inversion, which with time reversal keeps every level twofold, so no band's spins are split.", "Coordinates of k are in the reciprocal axes of the conventional cell.", "The remaining notes are on the crystal's structure and ground state.", "The gap in r²SCAN is typically 20 to 30% too narrow, by our tests."], "values": {"r²SCAN_gap_without_the_coupling_eV": 1.94, "r²SCAN_gap_with_the_coupling_eV": 1.94, "valence_top_at": "Γ", "conduction_bottom_at": "zone-boundary point k = (0.5, 0, 0)", "valence_spin_splitting_meV": 0, "valence_spin_splitting_coefficient_α_eV_Å": 0, "conduction_spin_splitting_meV": 0, "conduction_spin_splitting_coefficient_α_eV_Å": 0}, "structure": {"cell": {"a": 6.925, "b": 8.621, "c": 13.274, "beta": 116.52}, "sites": [["Rb", "4e", 0.0102, 0.0237, 0.2684], ["Rb", "4e", 0.3439, 0.1908, 0.0899], ["Mo", "4e", 0.3183, 0.7223, 0.0858], ["O", "4e", 0.0769, 0.697, 0.6098], ["O", "4e", 0.1456, 0.7375, 0.9213], ["O", "4e", 0.2078, 0.5114, 0.0827], ["O", "4e", 0.2772, 0.6236, 0.4688], ["O", "4e", 0.2818, 0.6211, 0.6831], ["O", "4e", 0.3617, 0.5588, 0.1959], ["O", "4e", 0.3694, 0.2323, 0.8404], ["O", "4e", 0.427, 0.1449, 0.4251]], "relaxed_in": "r²SCAN", "starting_structure": "a calculated one from the Materials Cloud three-dimensional crystals database, as copied in the data set Massive Atomic Diversity"}, "ground_state": {"method": "r²SCAN", "program": "dft", "energy_above_hull_meV_per_atom": 277, "magnetic_order": "none"}, "notes_on_the_results": {"notes": ["Without the coupling, neither edge is a threefold level that lies clear of the other bands, so no split-off energy is given."]}, "run_times": {"this_property": ["r²SCAN+SOC single point with band energies (44 atoms, 18 k-points, with a search for the band edges over many further k-points): 26 s on 16 vCPUs (AMD EPYC)."]}}